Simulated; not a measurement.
{"formula": "PaS3", "space_group": "P2_1/m", "property": "relaxed structure and formation energy", "method": {"name": "r²SCAN+rVV10", "program": "dft", "known_error": "On compounds of Pa to Cm in our tests, with or without rVV10, it missed over 50 measured formation enthalpies by 0.07 to 0.08 eV per atom and 147 volumes by 2.2% on average. Its competing phases and elements may have used any of our builds. Put on one zero, their energies agreed within 0.13 meV per atom in nine of ten, but about one magnetic run in fifty ended in another state."}, "notes": ["The values with spin–orbit coupling rest on a further run, with no atom moved. All the others leave it out. With Pa to Cm we haven't tested the coupling's effect on the formation energy against measurement, and it can differ much between functionals and between programs.", "The hull is built from a list of measured and predicted phases of these elements, in the same method. Most of those were relaxed by a learned potential and then loosely by DFT, which in a few left the potential's cell as it was.", "In our tests the cohesive energies of Th to Cm missed by up to 1 eV per atom.", "A label such as Pa1 counts that element's sites, in the structure's order.", "The formation energy is relative to tetragonal Pa and orthorhombic S₈.", "Few compounds of Pa have been made, so a missing competing phase is likelier than usual.", "Protactinium has no stable isotope, so this crystal is radioactive.", "The gap in r²SCAN+rVV10 is typically 20 to 30% too narrow, by our tests."], "structure": {"cell": {"a": 9.519, "b": 3.891, "c": 10.166, "beta": 104.17}, "sites": [["Pa", "2e", 0.0596, 0.25, 0.3197], ["Pa", "2e", 0.3699, 0.25, 0.8159], ["S", "2e", 0.113, 0.25, 0.6054], ["S", "2e", 0.4291, 0.25, 0.1025], ["S", "2e", 0.5973, 0.25, 0.3771], ["S", "2e", 0.7258, 0.25, 0.5806], ["S", "2e", 0.7975, 0.25, 0.1242], ["S", "2e", 0.9011, 0.25, 0.839]], "relaxed_in": "r²SCAN+rVV10", "before_relaxation": {"source": "a guess, made by putting other elements into another crystal's structure, and relaxing or resizing it with learned potentials", "space_group": "P2_1/m", "cell": {"a": 10.267, "b": 3.91, "c": 10.83, "beta": 110.08}, "sites": [["Pa", "2e", 0.0491, 0.25, 0.329], ["Pa", "2e", 0.3628, 0.25, 0.8205], ["S", "2e", 0.109, 0.25, 0.6077], ["S", "2e", 0.4421, 0.25, 0.0942], ["S", "2e", 0.6131, 0.25, 0.3606], ["S", "2e", 0.743, 0.25, 0.5625], ["S", "2e", 0.7916, 0.25, 0.1289], ["S", "2e", 0.9188, 0.25, 0.8198]]}}, "values": {"formation_energy_eV_per_atom": -1.555, "energy_above_hull_meV_per_atom": 0, "cohesive_energy_eV_per_atom": 5.58, "band_gap_eV": 1.14, "gap_is_direct": false, "least_direct_gap_eV": 1.18, "density_g_per_cm3": 5.95, "volume_Å3_per_atom": 22.82, "magnetic_order": "none", "formation_energy_with_spin_orbit_eV_per_atom": -1.57, "band_gap_with_spin_orbit_eV": 1.05, "least_direct_gap_with_spin_orbit_eV": 1.06, "dimensions_of_bonding": 2, "is_polar": false, "nearest_neighbours_Å": {"S–S": 2.13, "Pa–S": 2.61}, "neighbours": {"Pa1 and Pa2": "8 S at 2.61 to 2.83 Å", "S1": "4 Pa (2 at 2.77, 1 at 2.82 and 1 at 2.83 Å)", "S2": "3 Pa (2 at 2.71 and 1 at 2.83 Å)", "S3": "1 S at 2.13 Å and 2 Pa at 2.83 Å", "S4": "2 S at 2.13 and 2.75 Å and 2 Pa at 2.82 Å", "S5": "3 Pa (2 at 2.68 and 1 at 2.78 Å)", "S6": "2 Pa at 2.61 Å and 1 S at 2.75 Å"}, "shortest_distances_of_other_pairs_Å": {"Pa–Pa": 3.89}, "lowest_mixture_of_other_formulas": [{"formula": "Pa2S5", "space_group": "C2/c", "share_of_atoms": 0.875, "formation_energy_eV_per_atom": -1.776, "structure_is_from": "Alexandria"}, {"formula": "S", "share_of_atoms": 0.125}], "energy_above_that_mixture_meV_per_atom": -1}, "notes_on_the_results": {"notes": ["DFT reaches this structure both by itself and after a learned potential has taken the relaxation's first steps. No distortion of lower symmetry was looked for, except any that an order of spins or orbitals brings, so the crystal may be unstable against one.", "Through its 8 S, each Pa shares faces with 2 Pa, edges with 4 Pa, and a corner with 1 Pa.", "The strongest bonds, judged by their lengths, form layers, and the shortest contact between those is S–S at 3.28 Å.", "Another structure of this formula, one built by analogy with a form of US₃, in space group P2_1/m too but with its atoms arranged differently, lies 83 meV per atom above the crystal.", "No moments survive from a start with parallel spins.", "The band gap is indirect, from a point near k = (0.19, 0.22, −0.08) to a point near k = (0.5, 0.36, −0.5). The least direct gap lies at a point near k = (0, 0.29, 0). Here k is in the reciprocal axes of the conventional cell."]}, "run_times": {"relaxation_and_ground_state": ["The learned potential PET-MAD, first guess at the structure, which DFT may not use (16 atoms): 16 s on 4 vCPUs (AMD EPYC).", "r²SCAN+rVV10 single point, 3 runs (16 atoms): from 14 s (18 k-points) to 39 s (24 k-points, spin-polarised) on 4 vCPUs (Intel Xeon), summing to 88 s.", "r²SCAN+rVV10 relaxation, 4 runs (16 atoms): from 8 s (16 k-points, 8 steps) to 15 s (24 k-points, 10 steps) on 16 vCPUs, summing to 41 s.", "r²SCAN+rVV10 single point with band energies, 3 runs (16 atoms, 24 k-points): from 9 s (bands at 37 k-points) to 17 s (bands at 73 k-points) on 16 vCPUs (Intel Xeon), summing to 35 s.", "r²SCAN+rVV10 single point with band energies (16 atoms, 24 k-points, bands at 15 k-points): 9 s on 4 vCPUs (AMD EPYC).", "r²SCAN+rVV10+SOC single point with band energies (16 atoms, 18 k-points, bands at 15 k-points): 13 s on 16 vCPUs (Intel Xeon).", "Together these used 31 vCPU-minutes."]}}